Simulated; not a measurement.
{"fragment": "RuCl2(CO)3", "formula": "RuC3O3Cl2", "covered_by": "H*, 14 in the cell, or 13.0 a nm²", "face": "RuAl(100)", "about": "Part of a network of reactions for the thermal atomic layer deposition of RuAl on itself. The slab was cut from the crystal at rev-vdW-DF2's lattice (a = 2.993 Å), and is 8.8 Å thick, with its lowest 57% of atoms held and Al outermost. In rev-vdW-DF2 it had the lowest surface energy of 8 endings of 5 low-index faces that aren't polar, each in its smallest cell, at chemical potentials midway between those of the film's equilibria with its two neighbouring solids. In rev-vdW-DF2's tests of this slab with Cl, CO and an adatom, a finer k-mesh than the energies' moved an energy of adsorption by up to 0.02 eV (0.9%), a wider cell (where the site was the same) by 0.02 eV (0.9%), and more held layers by 0.02 eV (1.2%), where the percentages are of those energies' mean size.", "method": "Plane-wave PAW DFT in our DFT code. rev-vdW-DF2 made the structures and vibrations, from starts that learned potentials proposed, and r²SCAN+rVV10, optB88-vdW and RPBE are single points on those structures. optB88-vdW is close kin to rev-vdW-DF2, so their agreement shows little. RPBE has no dispersion, so it binds large fragments too weakly, to the slab and to each other. A star marks what is adsorbed. Energies are electronic, with no zero-point energy unless they say so. PET-MAD ran with D3 dispersion. The slab is Al48Ru36, with its lowest 48 atoms held, in a cell of 1.07 nm² by 27.5 Å, with a dipole correction. Its k-mesh is 2×2 shifted for structures and 3×3 for energies, which are extrapolated from a Gaussian smearing of 0.2 eV. Each energy had a search for lower electronic states. rev-vdW-DF2's also tested for a magnet, and the other methods have spin only where it found one. In a bond or a structure the slab's atoms are marked (s) and the layer's (l), and z is from the slab's highest atom under the layer alone. Atoms count as bonded within 1.22 times the sum of their covalent radii plus 0.1 Å, and hollows of different stacking aren't told apart. Wavenumbers are with the slab held still, so by the reduced mass the stretch of a bond to one of its atoms is too low, by up to about half where that atom is much the lighter. The layer is held still too, so the stretch of a heavy atom's bond to one of its light atoms can be several times too low. The layer's copies are spectators, and whatever the equation names is added to them. Every structure has that same count, which stay whole on the slab but are arranged anew, and its energy is taken against the layer alone, as its own search arranged it, which needn't be the lowest way. What is added can squeeze the spectators into the rest of a small cell, which can cost more than on a wide face at this coverage. Only a metal atom that is added, bare or in a complex, may bond to spectators, and not if one of its ligands is their like. Any other bond to one counts as another species, and so as another step. Whether such a layer would form, or last at a process's temperature, isn't tested here.", "the_layer_alone_in_rev-vdW-DF2": {"copies_by_their_bonds": {"H to 1 Ru": 8, "H to 1 Al": 6}}, "known_errors": ["Against 9 binding energies of H, O and small molecules on Ru, Rh and Ir, derived from measurements, the mean absolute error was 0.33 eV (29% of the mean size) in rev-vdW-DF2, 0.49 (43%) in r²SCAN+rVV10, 0.33 (29%) in optB88-vdW and 0.29 (25%) in RPBE. In rev-vdW-DF2, all of them were too strong. RPBE's error is mostly that of NH₃ and two alkanes, which it binds too weakly or not at all. In rev-vdW-DF2, 7 differences between them of over 0.2 eV (0.61 on average) were 25% off, and 100% had the right sign. So rev-vdW-DF2 missed our pass mark (0.2 eV and 25%, with differences under 50% off and 85% right in sign). Trends between faces are barely tested. No measured case had a halogen, a precursor or a large ligand, or was on Mo or a compound.", "In all 26 whole reactions that were checked against tabulated enthalpies (of metal halides, carbonyls and RuO₄), all four methods put the way from the gaseous precursor to the film too far uphill, by a mean 1.6 to 1.9 eV a molecule (47% to 57% of the mean size). Their spread doesn't show this error, and how it's shared among the steps is unknown.", "That check is of clean faces. Among spectators only two values were checked, water's binding among O on Ru and CO's barrier to burning among O on Rh (with 0.44 of a layer, against the measured 0.5), and the mean absolute error was 0.18 eV (20% of the mean size) in rev-vdW-DF2, 0.33 (37%) in r²SCAN+rVV10, 0.18 (21%) in optB88-vdW and 0.27 (30%) in RPBE. These are too few for a pass.", "A lower arrangement may exist. A fragment that is no step's reactant has seldom had such a start.", "Of 161 random states and tops on covered faces, a search twice as long from another seed found one lower by over 0.1 eV for 29 (18%), by 1.12 eV at most, and only a higher one for 25. It found one for 1 of the 2 that had none.", "In 14 random cases with no spin in the narrower cells, VASP's r²SCAN+rVV10 gave the saddles' heights over their two ends within 0.008 eV of this program's on average (1.0% of their mean size), and 0.04 eV at worst."], "search": "The learned potential PET-MAD relaxed 56 starts, and then 32 changes to the lowest. The starts brought the free molecule down onto the layer or into a hole in it, or took its poses from the clean face, so a lower form may lie behind a barrier. Some were set aside, as it broke up (17 starts). Another learned potential relaxed the lowest again. DFT relaxed 6 of the proposed structures. The given state is from one that was taken from the path of a step.", "reaction": "RuCl2(CO)3(g) → RuCl2(CO)3*", "its_energy_eV": {"covered": {"rev-vdW-DF2": -4.79, "r²SCAN+rVV10": -5.25, "optB88-vdW": -4.85, "RPBE": -2.98, "range": "2.27 eV, 51% of their mean size (0.46 eV without RPBE)", "signs": "agree"}}, "in_rev-vdW-DF2": {"bonded": "Ru to 1 Al; O to 1 Al (×2); Cl to 1 Al (×2)", "bonds_to_the_slab_Å": {"Ru1–Al(s)": [2.7], "O5–Al(s)": [2.08], "O7–Al(s)": [2.13], "Cl8–Al(s)": [2.32], "Cl9–Al(s)": [2.32]}, "own_bonds_Å": {"Ru1–C2": 2.03, "C2–O3": 1.14, "Ru1–C4": 1.82, "C4–O5": 1.19, "Ru1–C6": 1.83, "C6–O7": 1.18, "Ru1–Cl8": 2.55, "Ru1–Cl9": 2.54}, "bader_charge_e": -1.74, "bader_charges_e": {"Ru1": 0.55, "C2": 1.0, "O3": -1.08, "C4": 0.81, "O5": -1.25, "C6": 0.85, "O7": -1.23, "Cl8": -0.7, "Cl9": -0.68}, "work_function_eV": {"the_layer_alone": 5.17, "with_it": 4.72}, "to_the_nearest_spectators_Å": ["C4–H(l) 2.44", "C6–H(l) 2.45", "C4–H(l) 2.57"], "structure_Å": "Ru1 0.00 0.00 2.50; C2 -0.38 -0.10 4.49; O3 -0.34 -0.11 5.63; C4 1.02 1.47 2.16; O5 1.74 2.35 1.81; C6 1.52 -0.98 2.20; O7 2.52 -1.52 1.86; Cl8 -1.42 -2.08 2.14; Cl9 -2.11 1.36 2.13; Al(s) 0.20 0.03 -0.19; Al(s) 1.95 2.55 -0.24; Al(s) 2.86 -1.61 -0.24; Al(s) -1.46 -2.35 -0.17; Al(s) -2.19 1.61 -0.17; H(l) -0.17 2.19 0.16; H(l) 0.70 -2.09 0.18; H(l) 2.33 0.48 0.18"}, "notes": ["So that value says nothing of the layer's effect, and isn't given."], "doubts": ["Some of these results are doubtful; see the notes after them."], "notes_on_the_results": {"doubts": ["On PET-MAD 17 of 56 starts of RuCl2(CO)3* broke up, so it may split where it reaches the slab, as most of those starts put it in a ready hole in the layer. Its state is only the lowest that stayed whole."]}, "run_times": ["a search for a fragment's layers with the learned potential PET-MAD (109 atoms): 948 s on 16 vCPUs (AMD EPYC).", "anneals by molecular dynamics, and relaxations with a learned potential, and not DFT (98 atoms): 107 s on one shared H100.", "relaxations with a learned potential, and not DFT, 2 runs (98 to 107 atoms): 1 s each on one shared H100.", "rev-vdW-DF2 relaxation of a slab in our DFT code, 11 runs (98 to 107 atoms): 33 to 412 s each on 16 vCPUs (AMD EPYC, Intel Xeon).", "rev-vdW-DF2 single point on a slab in our DFT code, with a search for lower electronic states, 6 runs (98 to 107 atoms): 26 to 412 s each on 16 vCPUs (AMD EPYC, Intel Xeon).", "a search for a fragment's poses with the learned potential PET-MAD (93 atoms): 1,838 s on 16 vCPUs (Intel Xeon).", "a search for a fragment's poses among spectators with the learned potential PET-MAD (107 atoms): 962 s on 16 vCPUs (AMD EPYC).", "r²SCAN+rVV10 single point on a slab in our DFT code, with a search for lower electronic states, 3 runs (98 to 107 atoms): 129 to 492 s each on 16 vCPUs (AMD EPYC, Intel Xeon).", "optB88-vdW single point on a slab in our DFT code, with a search for lower electronic states, 3 runs (98 to 107 atoms): 49 to 76 s each on 16 vCPUs (AMD EPYC, Intel Xeon).", "RPBE single point on a slab in our DFT code, with a search for lower electronic states, 3 runs (98 to 107 atoms): 36 to 53 s each on 16 vCPUs (AMD EPYC, Intel Xeon).", "rev-vdW-DF2 force constants of an adsorbate by finite differences in our DFT code, 2 runs (107 atoms): 314 to 544 s each on 16 vCPUs (AMD EPYC, Intel Xeon).", "rev-vdW-DF2 relaxation with a molecule's height held in our DFT code, with the learned potential PET-MAD choosing the steps, 2 runs (107 atoms): 469 to 1,287 s each on 16 vCPUs (AMD EPYC, Intel Xeon).", "rev-vdW-DF2 single point on a slab in our DFT code, with a search for lower electronic states (107 atoms): 494 s on 32 vCPUs (Intel Xeon).", "r²SCAN+rVV10 single point on a slab in our DFT code, with a search for lower electronic states (107 atoms): 477 s on 32 vCPUs (Intel Xeon).", "optB88-vdW single point on a slab in our DFT code, with a search for lower electronic states (107 atoms): 218 s on 32 vCPUs (AMD EPYC).", "RPBE single point on a slab in our DFT code, with a search for lower electronic states (107 atoms): 285 s on 32 vCPUs (Intel Xeon)."]}